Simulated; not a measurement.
{"formula": "WSi2", "space_group": "P6_222", "property": "point defect", "of": {"defect": "Si vacancy"}, "method": {"name": "DD-RSH-CAM supercell at one k-point, with the atoms held where r²SCAN left them after a search in PBEsol, and corrected for its size", "program": "VASP 6.6.1, with our DFT code for the band gap and the permittivities, and pydefect 0.10.1 for the correction", "known_error": "This sort of defect wasn't checked systematically, but donors' levels deeper than 0.1 eV were 0.4 eV from measured ones on average, and anion vacancies' 0.2 eV."}, "notes": ["Charges from +2 to −4 were calculated, in a supercell of 72 atoms whose images lie 10.3 Å apart. There, at one mean-value k-point, away from Γ, VASP relaxed ten defect structures with PBEsol, and then, with r²SCAN, the best at each charge that the defect held. A relaxation stops, often at its first step in the second functional, once it is predicted to gain under 4 meV more in the first or 8 meV in the second, and that gain is counted. One that runs out of steps may have up to 50 meV left. The size correction (after Kumagai and Oba) uses a static permittivity of 48 to 52 by axis.", "The remaining notes are on the crystal's structure and ground state.", "A real form can lie above another if it is made at high pressure or temperature. DFT can also misrank two forms, as r²SCAN puts rutile above anatase, and hcp Co above bcc.", "In an intermetallic compound, boride, carbide or silicide of a transition metal, the gap in r²SCAN can be too wide as well as too narrow."], "caution": "Some of these results are doubtful; see the notes after them.", "structure": {"cell": {"a": 4.58, "c": 6.609}, "sites": [["W", "3c", 0.5, 0, 0], ["Si", "6i", 0.1636, 0.3272, 0]], "relaxed_in": "r²SCAN", "starting_structure": "a calculated one from the Materials Project"}, "values": {"host_band_gap_eV": 0.26, "stable_charges": null, "transition_levels": [{"charges": "0/-1", "above_valence_band_eV": null, "below_conduction_band_eV": null}, {"charges": "-1/-2", "above_valence_band_eV": null, "below_conduction_band_eV": null}, {"charges": "-2/-3", "above_valence_band_eV": null, "below_conduction_band_eV": null}, {"charges": "-3/-4", "above_valence_band_eV": null, "below_conduction_band_eV": null}]}, "ground_state": {"method": "r²SCAN", "program": "our DFT code", "energy_above_hull_meV_per_atom": 72, "magnetic_order": "none"}, "notes_on_the_results": {"notes": ["VASP then ran DD-RSH-CAM on one of the defect's structures and on the perfect cell, with the atoms held. Those are the states that were stable in r²SCAN or might become so, and the hybrid hasn't tested any other charge. The valence-band top is the perfect cell's highest level, moved by r²SCAN's step from its k-point to the true top, and the gap of 0.3 eV is DD-RSH-CAM's by our DFT code. These values leave out spin–orbit coupling, which narrows the ground state's gap by 0.02 eV. DD-RSH-CAM's share of exact exchange falls from 100% at short range to 4% at long range, which is the inverse of the crystal's electronic permittivity, and is half way between at 0.3 Å. Where a band edge is made of d levels whose shell isn't full, DD-RSH-CAM's gap can be far too wide: by 1 to 3 eV in the monoxides from MnO to NiO (Liu et al., 2020, J. Phys.: Condens. Matter 32, 015502). In our tests it is 0.7 eV too wide in TiO₂, whose shell is empty, and in LiCoO₂, whose cobalt has no moment, it is 6.5 eV where HSE06 gives 4.2.", "As the Fermi level rises through the gap, the defect's charge seems to go from 0 to −1, then −2, then −3, then −4. (0/−1) isn't settled: at a charge of 0, a further hole may well be held like the one before it, but this method can't show by how much. (−1/−2) isn't settled: at a charge of −1, a further hole may well be held like the one before it, but this method can't show by how much. (−2/−3) isn't settled: at a charge of −2, a further hole may well be held like the one before it, but this method can't show by how much. (−3/−4) isn't settled: at a charge of −3, its hole might trap itself in so polar a crystal, and no distortion that would trap it was calculated. It isn't known whether the defect can turn positive.", "Counting from the valence-band top, the study from r²SCAN's energies, in HSE06's gap of 0.4 eV, has (0/−1) not settled; (−1/−2) not settled; (−2/−3) not settled; (−3/−4) not settled. Not all of that study's levels are settled.", "At a charge of −4, its 5 nearest Si (at first 2.56 to 2.67 Å away) move about 0.2 Å inwards, and its 5 nearest W (at first 2.58 to 2.67 Å away) move about 0.05 Å outwards.", "The remaining notes are on the crystal's structure and ground state.", "The crystal lies 72 meV per atom above another structure of this formula, a measured one (COD 1532195) in space group I4/mmm."]}, "run_times": {"this_property": ["Our DFT code, r²SCAN DFPT permittivity and Born charges with their ground state (9 atoms, 245 k-points, 700-point k-mesh for the density and further k-points of its own for the field's response): 15 s on 16 vCPUs (AMD EPYC).", "Our DFT code, RPA@r²SCAN dielectric matrix at one q-point with its ground state (9 atoms, 2×2×2 k-mesh, 1,077 empty bands, 150 eV screening cutoff): 11 s on 16 vCPUs (AMD EPYC).", "Our DFT code, DD-RSH-CAM single point (9 atoms, 144 k-points): 18 s on 16 vCPUs (AMD EPYC).", "Our DFT code, DD-RSH-CAM's screened stand-in single point with band energies, 2 runs (9 atoms, 144 k-points): 33 s (bands at 3 k-points) and 51 s (bands at 5 k-points) on 16 vCPUs (AMD EPYC).", "Our DFT code, r²SCAN single point (9 atoms, 100 k-points): 5 s on 4 vCPUs (AMD EPYC).", "Our DFT code, HSE06 single point with band energies (9 atoms, 144 k-points, bands at 3 k-points): 39 s on 16 vCPUs (AMD EPYC).", "Our DFT code, r²SCAN single point with band energies (9 atoms, 245 k-points, bands at 4 k-points): 7 s on 4 vCPUs (AMD EPYC).", "Our DFT code, r²SCAN DFPT Γ-point phonons, permittivity and Born charges with their ground state (9 atoms, 245 k-points, 700-point k-mesh for the density and further k-points of its own for the field's response): 25 s on 16 vCPUs (AMD EPYC).", "pydefect, finite-size charge corrections, 10 runs: 2 to 3 s each on 4 vCPUs, summing to 22 s.", "Its runs, timed or not, include those on the perfect crystal, and the semilocal search for the defect's structures."]}}